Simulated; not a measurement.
{"formula": "Ba5Nb2O9(O2)", "space_group": "C2/c", "property": "Seebeck coefficient against doping and temperature", "of": {"carriers": "holes"}, "method": {"name": "Boltzmann equation at a constant relaxation time, on HSE06's bands with spin–orbit coupling, as our own script fitted them to its levels and r²SCAN's", "program": "The DFT code and BoltzTraP2 26.3.1", "known_error": "In our only tests with gaps over 1 eV in r²SCAN, on three oxides and TiCoSb, whose gaps reach 2.2 eV, it fell short of all 14 measured coefficients, typically by a third. Our checks add no k-points between the lines that a note describes, so a value can occasionally be off by several times what they show, above all where many bands cross near an edge, as in a supercell."}, "notes": ["Each mass is that of one parabolic band with as many holes and the same conductivity or Seebeck coefficient.", "While one sign of carrier conducts, the coefficient depends on how the relaxation time changes with energy, and not on its length. The second set of values has scattering in proportion to the density of states, which in doped crystals missed measurements by more, nearly always falling short, and sometimes had the wrong sign.", "The highest power factor is sought among the dopings of 10¹⁷ to 10²¹ per cm³ that give the coefficient the carriers' own sign, and leave the Fermi level within 0.5 eV of the gap.", "Doping only moves the Fermi level in the static crystal's bands, which is crude at 10²¹ per cm³. Phonon drag and polarons are left out, and whether the crystal can be so doped or so heated isn't calculated.", "The remaining notes are on the crystal's structure and ground state.", "In a wide-gap oxide of Ti, V, Nb, Ta, Mo or W, the gap in r²SCAN is typically 0 to 15% below the measured edge of absorption, by our tests."], "caution": "Some of these results are doubtful; see the notes after them.", "structure": {"cell": {"a": 6.077, "b": 10.46, "c": 18.371, "beta": 91.43}, "sites": [["Ba", "4e", 0, 0.163, 0.25], ["Ba", "8f", 0.0027, 0.4992, 0.3608], ["Ba", "8f", 0.0112, 0.1641, 0.4774], ["Nb", "8f", 0.0063, 0.1672, 0.6699], ["O", "4e", 0, 0.6853, 0.25], ["O", "8f", 0.027, 0.0064, 0.6235], ["O", "8f", 0.1056, 0.4635, 0.5009], ["O", "8f", 0.208, 0.2436, 0.8928], ["O", "8f", 0.2201, 0.0964, 0.7572], ["O", "8f", 0.2413, 0.2563, 0.3722]], "relaxed_in": "r²SCAN", "starting_structure": "a calculated one from the Alexandria database"}, "values": {"net_doping_per_cm3": [1e+18, 1e+19, 1e+20, 1e+21], "seebeck_coefficient_microvolt_per_K": {"300 K": [658, 459, 261, 71], "600 K": [706, 507, 308, 105], "900 K": [726, 528, 328, 122]}, "seebeck_coefficient_with_scattering_by_density_of_states_microvolt_per_K": {"300 K": [644, 446, 247, 49], "600 K": [686, 487, 288, 80], "900 K": [707, 509, 310, 101]}, "seebeck_coefficient_by_axis_microvolt_per_K": {"best conducting": {"300 K": [659, 461, 263, 74], "600 K": [708, 510, 311, 109], "900 K": [729, 531, 332, 126]}, "second": {"300 K": [656, 457, 259, 68], "600 K": [702, 503, 304, 100], "900 K": [722, 524, 324, 118]}, "third": {"300 K": [null, null, null, null], "600 K": [null, null, null, null], "900 K": [null, null, null, null]}}, "conductivity_over_relaxation_time_1e18_per_ohm_m_s": {"300 K": [0.0066, 0.066, 0.65, 5.4], "600 K": [0.0051, 0.05, 0.5, 4.0], "900 K": [0.0037, 0.037, 0.36, 2.9]}, "conductivity_over_relaxation_time_by_axis_1e18_per_ohm_m_s": {"best conducting": {"300 K": [0.011, 0.11, 1.1, 9.0], "600 K": [0.0084, 0.084, 0.82, 6.8], "900 K": [0.0062, 0.062, 0.61, 5.0]}, "second": {"300 K": [0.0091, 0.091, 0.89, 7.3], "600 K": [0.0068, 0.068, 0.66, 5.3], "900 K": [0.0048, 0.048, 0.47, 3.8]}, "third": {"300 K": [null, null, null, null], "600 K": [null, null, null, null], "900 K": [null, null, null, null]}}, "fermi_level_below_the_valence_band_top_eV": {"300 K": [-0.15, -0.09, -0.02, 0.08], "600 K": [-0.34, -0.22, -0.1, 0.05], "900 K": [-0.55, -0.37, -0.19, 0.02]}, "conductivity_mass_in_electron_masses": {"300 K": [4.3, 4.3, 4.3, 5.2], "600 K": [5.6, 5.6, 5.7, 7.0], "900 K": [7.7, 7.7, 7.8, 9.7]}, "seebeck_mass_in_electron_masses": {"300 K": [3.6, 3.6, 3.4, 2.4], "600 K": [2.6, 2.6, 2.5, 1.9], "900 K": [2.0, 2.0, 2.0, 1.5]}, "highest_power_factor_over_relaxation_time_1e10_W_per_m_K2_s": {"300 K": 5.3, "600 K": 6.5, "900 K": 5.8}, "doping_at_that_power_factor_per_cm3": {"300 K": 3e+20, "600 K": 4e+20, "900 K": 4e+20}, "seebeck_coefficient_at_that_power_factor_microvolt_per_K": {"300 K": 176, "600 K": 194, "900 K": 200}, "gap_of_these_bands_eV": 4.22}, "ground_state": {"method": "r²SCAN", "program": "dft", "energy_above_hull_meV_per_atom": 0, "magnetic_order": "none"}, "notes_on_the_results": {"notes": ["The bands are r²SCAN's, corrected by a fit to HSE06's own levels at 34 k-points. Near the edges the fit misses a point that is left out of it by about 3 meV, on average.", "The bands have a gap of 4.22 eV, against a gap of 3.15 eV in r²SCAN with spin–orbit coupling.", "The sums count the calculated bands' states within 1.2 eV of the band edges, with BoltzTraP2's limit on the Fermi function's argument (fd._FD_XMAX) set to 60. For the second set, our script finds the mean squared velocity at each energy in bins of 0.005 meV, on up to eight randomly shifted k-meshes.", "BoltzTraP2 interpolated the bands from 819 k-points that symmetry leaves distinct, and misses further points near the edges by about 1 meV. The crystal's lattice planes lie up to 18.4 Å apart, so each k-point near a band edge was put on a line of 16 across the zone, at right angles to those planes. As a check, the sums were repeated with lines of half as many, and with a Fourier series that is smoother from one line to the next, each time with other random shifts. That changes the given tables of Seebeck coefficients and conductivities by 4% or less, with a coefficient's size taken as at least 86 μV/K and at most 500. Any that it changes by over 5%, or doesn't give, is null, as is an axis's coefficient wherever its conductivity is. So is any mass or power factor that rests on one, or itself changes by over 10%, or whose best doping isn't settled. The values along an axis are null wherever it conducts under 2% as well as the best, since the fit's errors of a few meV can exceed the bands' own dispersion along it.", "The values without an axis are for grains of all orientations side by side. In so low a symmetry the axes are the conductivity's principal ones, which are found anew at each doping and temperature. It can conduct under 5% as well along the third as it does at best, so the coefficient there is of little use."]}, "run_times": {"this_property": ["r²SCAN+SOC single point with band energies, 5 runs (36 atoms, 24 k-points): from 22 s (bands at 4 k-points) to 2.1 min (bands at 23 k-points) on 16 vCPUs, summing to 6.4 min.", "Gaussian-process model of a hybrid's correction to the bands, 3 runs: 1 to 2 s each on 4 vCPUs (Intel Xeon), summing to 5 s.", "HSE06+SOC single point with band energies, 5 runs (36 atoms, 9 k-points, bands at 6 k-points, light settings): 1.8 to 3.5 min each on 32 vCPUs, summing to 12 min.", "r²SCAN+SOC single point with band energies, 14 runs (36 atoms, 24 k-points): from 1.8 min to 8.9 min (both of those: bands at 53 k-points) on 16 vCPUs (Intel Xeon), summing to 64 min.", "BoltzTraP2, band interpolation and Boltzmann transport, 3 runs (36 atoms, 25 bands): from 17 s (415 irreducible k-points) to 60 s (819 irreducible k-points) on 4 vCPUs (AMD EPYC), summing to 2.0 min.", "Together these used 25 vCPU-hours."]}}